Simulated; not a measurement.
{"film": "Co", "face": "Co(0001)", "precursor": "Co(CH2CHCH2)(CO)3", "co_reactants": ["N2O"], "about": "A calculated cycle of thermal atomic layer deposition (ALD), in growth on one face of the film itself, so it says nothing of nucleation on another material. Its values are calculated, and use a measurement only where they say so. The precursor and the process may never have been tried, and volatility wasn't calculated. * marks an adsorbed species, (g) a gas and (s) a solid. Formulas show which atoms are joined, and no multiple bonds.", "caveat": "In rev-vdW-DF2's tests of this slab with Cl, CO and an adatom, a finer k-mesh than the energies' moved an energy of adsorption by up to 0.02 eV (1.2%), a wider cell (where the site was the same) by 0.01 eV (0.7%), and more held layers by 0.02 eV (0.9%), where the percentages are of those energies' mean size. r²SCAN+rVV10 makes the clean slab a stronger magnet than rev-vdW-DF2 does (1.80 μB an atom against 1.67), and can stand apart on it: counted from CH₄ and H₂, it puts a C atom 0.67 eV higher, against at most 0.13 on the pure metals without spin.", "series": ["Thermal ALD on Co(0001) with N2O, in which the metal's precursor changes", "Thermal ALD on Co(0001) from Co(CH2CHCH2)(CO)3, in which the co-reactant changes", "Thermal ALD from Co(CH2CHCH2)(CO)3 and N2O, in which the film or its face changes"], "conditions": "Co(CH2CHCH2)(CO)3 at 10 Pa for 2 s, then N2O at 100 Pa for 10 s, each followed by 5 s in vacuum.", "method": {"slab": "The slab was cut from the crystal at rev-vdW-DF2's lattice (a = 2.478, c = 4.003 Å), and is 6.0 Å thick, with its lowest 50% of atoms held. It's a magnet in rev-vdW-DF2, with up to 1.7 μB on an atom, and the learned potentials that proposed its structures take no spin.", "dft": "Plane-wave PAW DFT in our DFT code. Each adsorbed fragment and each step was calculated alone on a slab about 11 to 14 Å wide. Learned potentials proposed poses and paths, and rev-vdW-DF2 gave the structures and the adsorbates' harmonic vibrations. r²SCAN+rVV10, optB88-vdW and RPBE are single points on those. optB88-vdW is close kin to rev-vdW-DF2, so their agreement shows little. RPBE has no dispersion, and can leave a molecule unbound on those structures, which acts as a false barrier to its landing, so its kinetics means little for bulky precursors.", "network": "The steps were listed by rule: the loss of each ligand, the scissions of small fragments, chosen transfers of H and of ligands, and the ways to volatile products. A step outside that list may be faster. A metal complex or silane that any of our cycles doses is taken only in the pose in which it lands, even where a step makes it on the face. Some have a form that is lower by 0.2 to about 2 eV, so such a step can be far too slow. A larger ligand breaks down only by the one or two routes that a rough search with the learned potential PET-MAD found easiest, and takes H in one order. That choice matters: for one Ru precursor, adding other cycles' carbon fragments cut the growth 7 to 600 times, and the precursor's own deposition thousands of times.", "rates": "Harmonic transition-state theory, on the adsorbates' own modes less a saddle's lowest, with those under 50 cm⁻¹ raised to that, and ideal gases with their full entropy. There's no tunnelling, and equivalent paths count once. Diffusion and a molecule's landing in its adsorbed state are assumed to have no barrier. An atom joins or leaves a solid, with no barrier, as a bare adatom. On a flat face a lone one usually lies well above the solid, so the last ligand may leave more easily at a real step or island. A metal atom can also do so with one of the face's O, as at a kink, and in a further run with one halogen. Either can give etching, which may or may not be real. Where DFT's layers of a compound film's own elements, or of Al or Zn, gather into islands, atoms also pass straight between those and the solids, which can speed etching as well as growth, though a step's values are a lone adatom's. Other atoms first have to leave theirs.", "simulation": "Our own mean-field rate equations, with 15 sites a nm² and nothing fitted to measurements, ran from the clean face for up to 100 cycles. Residues can go on building up for thousands, so even a growth that isn't marked as still changing may later fall, or stop. By-products never return, one with a metal, Si or B but no C or H leaves no faster than its vapour pressure in that functional allows (where it isn't also a reactant, and the calculated solids and 100 Pa of O2 can make it up; RPBE's is often many powers of ten above the others', and can give false etching), and the face keeps its structure. In a cycle, residues stay on top and block the face, and a solid that their chemical potentials favour is only noted. The precursor was also run by itself, on the steps that all its cycles on this face share, and once more with its metal's carbides, nitrides, oxides and phosphides free to grow and one atomic layer of the film within reach. Any carbon of its own can also become graphite, with no barrier, in a third such run, and in no other. In those three its own O, and its N except on a nitride, are crowded as its other fragments are. No other solid has a surface of its own, so the model can miss the growth of an oxide that ends a real window. The cycles ended sooner only where they repeated exactly, or were very slow to integrate. Any others are marked as still changing if their deposit varied by over 5% plus 0.005 atoms a nm² in the last 30, unless they swing. A swing's mean can depend on the time steps. Bare foreign adatoms that are under 1e-20 a site name no solid, unless the face also holds islands of them, or bare carbon chains.", "crowding": "A fragment's binding weakens as in DFT's layers of it, or of one with the same two or more atoms other than H, and steeply beyond the densest, which a small cell can make too sharp for a large ligand. Any other, and NH3, is raised by the layer's spreading pressure times its van der Waals footprint, and if it's volatile by at most its binding. Any attraction in DFT's layers is left out, unless single atoms gather into islands. A gas with a calculated vapour pressure counts as volatile above 1e-4 Pa, a sharp switch that can itself start or stop the growth. Only this cycle's own layers lend their curves, so another cycle on this face may crowd the same fragment differently. A molecule that may lie on top of the layer takes almost no room, so one that evaporates slowly can pile up past a layer. A metal complex's saddle is raised as its reactants are, and any other by the mean of its two sides. There are no hydrogen bonds between unlike species, so NH3 and H2O are hindered too much. In 5678 of our rev-vdW-DF2 calculations of a fragment or a saddle in a layer of another, made after this rule was chosen, the mean rise was 0.52 eV, and 0.80 eV by this rule, whose mean error was 0.50 eV (77% of the rises' mean size). 40% of those layers were of O, CO, Cl or F, and 75% on pure metals. A full layer can jam, since a step's products need their whole size in it, which can give a false lack of growth. Growth can be very sensitive to those sizes: making one residue 7% smaller cut one cycle's a hundredfold, and giving fragments that differ only in H their own sizes, in place of one, moved some onsets by over 200 K, in several functionals alike. The model also assumes that H crowds only H, that bare metal atoms crowd only each other, that a co-reactant's own O, N, halogen, Si, B, Al or Zn species crowd only each other (but for O beside a halide or oxide precursor), and that all the rest crowd each other. In DFT's layers those groups do crowd each other. The assumption stands in for a real layer's defects and for reactions on top of it, so the groups' amounts can add up to more than a real face holds. One further run has a single group. Where a layer was calculated in two cells, and its lone fragment binds more strongly in the wider one than in the narrower, that gain is left out, as is any smaller repulsion."}, "checks_against_measurements": ["This model missed our pass mark against published processes (70% of each outcome right, and temperatures within 50 K, better than guessing their median and 75% in order). So did an earlier version, whose cases guided its changes. It ran at its own doses, on flat faces, and is fitted to no case, but wasn't built blind to any. Growth counted, self-limited or not, at any temperature that the paper tried, unless one foreign solid stayed favoured. The figures are rev-vdW-DF2's. Its new cases are too few for a pass. Of 6 processes that grew the metal, it grew it in 3, but all of those are just old cases with one more dose. In 6 that grew an oxide or a nitride, it grew no metal, but nothing else either. For 7 precursors, its temperatures of decomposition were a mean 219 K from the published ones (42% of the absolute temperature; +162 K with its sign), or 120 K (23%; +40 K) if their carbon can become graphite, against 85 K for guessing their median. Many of the published ones are only upper bounds, and one is disputed. On the old cases, which are no test of the changes, it grew the metal in 19 of the 24 that did (RPBE in 4, and rev-vdW-DF2 in 2 if every adsorbate crowds every other), and wrongly in 3 of the 11 that didn't. It was off by 78 K (16%; +58 K) in 18 lowest reported temperatures of growth, against 47 K for guessing, and by 267 K (50%; +255 K) in 8 of decomposition, or 126 K (24%; +37 K) with graphite, against 86 K. Temperatures outside 50 to 650 °C count as those ends, and without graphite 9 of the 15 precursors didn't decompose below 650 °C. Most of the processes that grew the metal burn the ligands of Ru, Rh or Ir, and none confirms the model's growth from a chloride, or of a silicide or an aluminide.", "The model also missed our pass mark on published processes for Co, Cu, Ni, Pt, W and four nitrides, with no silicide or aluminide among them. They were listed beforehand, but the model was then changed after runs on closely related cycles, and a few weren't calculated. In rev-vdW-DF2 it grew the metal in 13 of 15 that did (7 if every adsorbate crowds every other, and 4 in RPBE), though two of those were only a Cu precursor's own decomposition. The count stayed at 13 until more of nitrogen's steps were added, which made it 14, but that came after these results had been seen, so the gain is no test. It grew the metal in just 2 of 12 more that had been set aside as poorer tests. It grew a conducting nitride in 2 of 10 that did, and only from 450 °C. Of 28 that gave an oxide, another nitride or nothing, it wrongly grew the conductor in 11 (4 with that crowding), and nothing in 14. With O₂ or O₃ as the only co-reactant, all 12 processes of Co, Cu, Ni and W really gave oxides, but it gave the metal in 7. It was off by a mean 122 K (23% of the absolute temperature; +89 K with its sign) in 11 lowest reported temperatures of growth, most of all on the nitrides, against 79 K for guessing their median. In 11 temperatures of decomposition, many only bounds and none on Cu or Ni, it was off by 264 K (51%; +264 K), or 135 K (26%; +84 K) with graphite, against 66 K. Those figures count as 650 °C the 2 that didn't grow below that, and the 7 that didn't decompose (1 with graphite).", "Against the tabulated enthalpies of 26 whole reactions of 12 precursors (halides, carbonyls and RuO₄), for each molecule of precursor, the mean absolute error was 1.57 eV (47% of the mean size) in rev-vdW-DF2, 1.59 (47%) in r²SCAN+rVV10, 1.94 (57%) in optB88-vdW and 1.76 (52%) in RPBE. Every one was too far uphill in every method, so the methods' spread doesn't show this error. VASP repeated three of them in all but RPBE, and was a further 0.05 to 0.36 eV uphill (2% to 13% of the error). In rev-vdW-DF2, 93 differences between them of over 0.3 eV (5.1 on average) were 15% off, and 95% had the right sign. So rev-vdW-DF2 missed our pass mark (0.5 eV and 15%). For 3 that burn two precursors' ligands, the mean absolute error was 5.53 eV (8.9% of the mean size) in rev-vdW-DF2, 4.46 (7.1%) in r²SCAN+rVV10, 5.67 (9.1%) in optB88-vdW and 4.88 (7.8%) in RPBE. So rev-vdW-DF2 missed our pass mark (the same).", "Against 15 barriers of small molecules on Ru, Rh, Ir and NiAl, derived from measurements (three are those of functionals that match molecular beams, one of them RPBE), the mean absolute error was 0.41 eV (46% of the mean size) in rev-vdW-DF2, 0.50 (55%) in r²SCAN+rVV10, 0.35 (39%) in optB88-vdW and 0.16 (18%) in RPBE. On average rev-vdW-DF2 put the 7 from the gas 0.56 eV (77%) too low, the 5 splittings on the surface 0.29 eV (31%) too low and the 3 recombinations 0.28 eV (22%) too high. In rev-vdW-DF2, 29 differences between them of over 0.2 eV (0.87 on average) were 58% off, and 86% had the right sign. So rev-vdW-DF2 missed our pass mark (0.2 eV and 25%, with differences under 50% off and 85% right in sign). RPBE met it. Trends between faces are barely tested. No measured case had a halogen, a precursor or a large ligand, or was on Mo or a silicide.", "Against 9 binding energies of H, O and small molecules on Ru, Rh and Ir, derived from measurements, the mean absolute error was 0.33 eV (29% of the mean size) in rev-vdW-DF2, 0.49 (43%) in r²SCAN+rVV10, 0.33 (29%) in optB88-vdW and 0.29 (25%) in RPBE. In rev-vdW-DF2, all of them were too strong. RPBE's error is mostly that of NH₃ and two alkanes, which it binds too weakly or not at all. In rev-vdW-DF2, 7 differences between them of over 0.2 eV (0.61 on average) were 25% off, and 100% had the right sign. So rev-vdW-DF2 missed our pass mark (0.2 eV and 25%, with differences under 50% off and 85% right in sign). Trends between faces are barely tested. No measured case had a halogen, a precursor or a large ligand, or was on Mo or a compound."], "this_network": {"fragments": 78, "steps": {"with a saddle": 140, "with no saddle on their lowest proposed path": 3, "with an estimated top": 2}, "layers": 17}, "how_steps_are_given": "Each functional's list is the reaction energy and the barrier (electronic, in eV), and log10 of the rate constant per second at 200, 300 and 400 °C. All are for the bare face, and count from reactants that lie apart, so crowding changes them. A rate is the constant times each reactant's coverage, and a landing's is for one site at its dose's pressure. The bonds and the prefactor are rev-vdW-DF2's, and the prefactor goes with the electronic barrier at 300 °C. The lists of fastest steps rank only scissions, chosen transfers and desorption, and not additions or most other reverse steps, which may be faster.", "cycle": {"simulation": "rev-vdW-DF2's at 350 °C", "outcome": "self-limited growth", "its last cycle's balance for each Co atom, to two figures, without traces but with side reactions, which an endless supply of gas can make huge": "Co(CH2CHCH2)(CO)3(g) + 2.9 N2O(g) → Co(s) + 0.58 CH2CCH2(g) + 1.7 CO2(g) + 2.5 CO(g) + 1.3 H2(g) + 2.9 N2(g)", "route": "One closed route along that cycle's net flows, for one unit of Co. Others run beside it, so its net reaction needn't be the balance. On balance this route takes up no N2O.", "net": {"reaction": "Co(CH2CHCH2)(CO)3(g) → Co(s) + CH2CCH2(g) + 3 CO(g) + 1/2 H2(g)", "electronic energy, and free energy at 200, 300 and 400 °C with each gas at 1 bar, in eV": {"rev-vdW-DF2": [3.91, 1.16, 0.66], "r²SCAN+rVV10": [3.99, 1.24, 0.73, 0.24], "optB88-vdW": [3.8, 1.05, 0.55, 0.05], "RPBE": [3.38, 0.62, 0.12, -0.37]}, "by_other_methods": {"about": "Enthalpy at 298 K, partly from measurement. The gases and the solid's free atoms are in each method, in Gaussians, with rev-vdW-DF2's vibrations. The atoms condense by their elements' measured enthalpies of sublimation (CRC Handbook, 2000), and a compound forms from its elements in rev-vdW-DF2. It has no spin–orbit coupling, whose lowering of a heavy atom would put deposition further downhill. No rate or simulation uses it. Against the tabulated enthalpies of 12 reductions of gaseous halides and oxides by H₂, the mean absolute error was 0.46 eV (20% of the mean size) in ωB97M-V, 0.55 (23%) in ωB97M(2) and 0.35 (15%) in CCSD(T). So ωB97M-V missed our pass mark (0.5 eV and 15%). On the 26 reactions by which the slabs' methods were checked, the mean absolute error was 0.72 eV (21% of the mean size) in ωB97M-V, 0.85 (25%) in ωB97M(2) and 0.32 (9.4%) in CCSD(T). On the 3 that burn ligands, the mean absolute error was 1.68 eV (2.7% of the mean size) in ωB97M-V, 1.68 (2.7%) in ωB97M(2) and 0.32 (2.1%) in CCSD(T) (on the 1 that gave a value). No scored case had Rh or Ir. The double hybrid ωB97M(2) can break down on Ni and Co complexes: it gives 4.0 eV for Ni(CO)4 → Ni + 4 CO, over twice CCSD(T)'s 1.9. No scored case had Co.", "enthalpy_at_25_°C_eV": {"ωB97M-V": 1.31, "ωB97M(2)": 5.14}}}, "doses": [{"dose": "Co(CH2CHCH2)(CO)3", "sum": "Co(CH2CHCH2)(CO)3(g) → Co(s) + CH2CCH2(g) + 3 CO(g) + 1/2 H2(g)", "steps": [{"step": "Co(CH2CHCH2)(CO)3(g) → Co(CH2CHCH2)(CO)3*", "rev-vdW-DF2": [-2.64, 0.0, 3.8, 3.7, 3.7], "r²SCAN+rVV10": [-2.75, 0.0, 3.8, 3.7, 3.7], "optB88-vdW": [-2.46, 0.0, 3.8, 3.7, 3.7], "RPBE": [-0.22, 0.0, 0.7, 0.2, -0.1]}, {"step": "Co(CH2CHCH2)(CO)3* → Co(CH2CCH2)(CO)3* + H*, with no saddle by assumption", "note": "Many starts of Co(CH2CHCH2)(CO)3* fell apart as they relaxed on the learned potential PET-MAD, so the simulation lets it split and rejoin with no saddle, beside any path that has one. DFT didn't test that.", "reaction_energy_eV": {"rev-vdW-DF2": -0.31, "r²SCAN+rVV10": -0.22, "optB88-vdW": -0.15, "RPBE": 0.38}}, {"step": "Co(CH2CCH2)(CO)3* → Co(CH2CCH2)(CO)2* + CO*", "rev-vdW-DF2": [-0.13, 0.15, 11.8, 12.1, 12.2], "r²SCAN+rVV10": [0.06, 0.27, 10.5, 11.0, 11.3], "optB88-vdW": [-0.14, 0.14, 11.9, 12.1, 12.3], "RPBE": [-0.45, 0.03, 13.0, 13.0, 13.1], "bonds_at_the_saddle": "Co–O 2.70 Å", "log10_prefactor": 13.3}, {"step": "Co(CH2CCH2)(CO)2* → Co(CH2CCH2)(CO)* + CO*", "rev-vdW-DF2": [-0.26, 0.07, 12.2, 12.4, 12.5], "r²SCAN+rVV10": [-0.28, 0.06, 12.4, 12.5, 12.6], "optB88-vdW": [-0.28, 0.02, 12.8, 12.8, 12.9], "RPBE": [-0.43, 0.0, 13.0, 13.1, 13.1], "bonds_at_the_saddle": "Co–O 2.44 Å", "log10_prefactor": 13.0}, {"step": "Co(CH2CCH2)(CO)* → Co(CH2CCH2)* + CO*", "rev-vdW-DF2": [0.33, 0.49, 8.0, 9.0, 9.6], "r²SCAN+rVV10": [0.0, 0.41, 8.9, 9.7, 10.2], "optB88-vdW": [0.33, 0.44, 8.6, 9.4, 10.0], "RPBE": [0.21, 0.33, 9.7, 10.3, 10.8], "bonds_at_the_saddle": "Co–C 2.96 Å", "log10_prefactor": 13.3}, {"step": "Co(CH2CCH2)* → Co* + CH2CCH2*", "rev-vdW-DF2": [0.24, 0.43, 8.1, 9.0, 9.6], "r²SCAN+rVV10": [0.58, 0.69, 5.4, 6.7, 7.7], "optB88-vdW": [0.18, 0.37, 8.8, 9.5, 10.0], "RPBE": [0.12, 0.34, 9.2, 9.8, 10.3], "bonds_at_the_saddle": "Co–C 2.80 Å", "log10_prefactor": 12.8}, {"step": "CH2CCH2* → CH2CCH2(g)", "rev-vdW-DF2": [1.8, 1.8, -1.7, 1.6, 3.9], "r²SCAN+rVV10": [1.82, 1.82, -1.9, 1.4, 3.8], "optB88-vdW": [1.66, 1.66, -0.2, 2.8, 4.9], "RPBE": [0.64, 0.64, 10.8, 11.9, 12.6], "log10_prefactor": 17.5}, {"step": "CO* → CO(g)", "times": "3", "rev-vdW-DF2": [1.79, 1.79, -2.8, 0.4, 2.6], "r²SCAN+rVV10": [1.69, 1.69, -1.8, 1.2, 3.3], "optB88-vdW": [1.71, 1.71, -2.0, 1.0, 3.2], "RPBE": [1.22, 1.22, 3.2, 5.3, 6.8], "log10_prefactor": 16.1}, {"step": "2 H* → H2*, with no saddle by assumption", "times": "1/2", "note": "Many starts of H2* fell apart as they relaxed on the learned potential PET-MAD, so the simulation lets it split and rejoin with no saddle, beside any path that has one. DFT didn't test that.", "reaction_energy_eV": {"rev-vdW-DF2": 0.81, "r²SCAN+rVV10": 0.94, "optB88-vdW": 0.78, "RPBE": 0.78}}, {"step": "H2* → H2(g)", "times": "1/2", "rev-vdW-DF2": [0.29, 0.29, 11.6, 12.0, 12.3], "r²SCAN+rVV10": [0.34, 0.34, 11.0, 11.6, 11.9], "optB88-vdW": [0.22, 0.22, 12.4, 12.7, 12.9], "RPBE": [0.02, 0.02, 13.0, 13.1, 13.1], "log10_prefactor": 14.6}, {"step": "Co* → Co(s)", "reaction_energy_eV": {"rev-vdW-DF2": -1.03, "r²SCAN+rVV10": -0.95, "optB88-vdW": -0.98, "RPBE": -0.94}}]}]}, "competing_reactions": {"fastest_steps_of_each_reactant_and_ligand": {"Co(CH2CHCH2)(CO)3*": [{"step": "Co(CH2CHCH2)(CO)3* → Co(CH2CCH2)(CO)3* + H*, with no saddle by assumption", "values": "as above"}, {"step": "Co(CH2CHCH2)(CO)3* → Co(CO)3* + CH2CHCH2*", "rev-vdW-DF2": [-0.56, 0.27, 10.9, 11.4, 11.7], "r²SCAN+rVV10": [-0.93, 0.14, 12.3, 12.5, 12.6], "optB88-vdW": [-0.45, 0.27, 11.0, 11.4, 11.7], "RPBE": [-0.43, 0.2, 11.7, 12.0, 12.2], "bonds_at_the_saddle": "Co–C 2.49 Å", "log10_prefactor": 13.7}, {"step": "Co(CH2CHCH2)(CO)3* → Co(CH2CHCH2)(CO)2* + CO*", "rev-vdW-DF2": [-0.52, 10.9, 11.2, 11.4], "r²SCAN+rVV10": [-0.36, 0.26, 9.8, 10.3, 10.6], "optB88-vdW": [-0.48, 0.13, 11.1, 11.4, 11.6], "RPBE": [-0.55, 0.13, 11.1, 11.3, 11.5], "bonds_at_the_saddle": "Co–O 2.21 Å", "log10_prefactor": 12.5}, {"step": "Co(CH2CHCH2)(CO)3* → Co(CH2CHCH2)(CO)3(g)", "rev-vdW-DF2": [2.64, 2.64, -9.7, -4.7, -1.2], "r²SCAN+rVV10": [2.75, 2.75, -10.8, -5.7, -2.0], "optB88-vdW": [2.46, 2.46, -7.7, -3.1, 0.1], "RPBE": [0.22, 0.22, 13.0, 13.1, 13.1], "log10_prefactor": 18.5}], "N2O*": [{"step": "N2O* → N2* + O*", "rev-vdW-DF2": [-2.8, 0.04, 12.1, 12.2, 12.2], "r²SCAN+rVV10": [-2.91, 0.0, 12.9, 12.8, 12.8], "optB88-vdW": [-2.91, 0.04, 12.1, 12.2, 12.2], "RPBE": [-3.05, 0.06, 11.8, 12.0, 12.0], "bonds_at_the_saddle": "N–O 1.44 Å", "log10_prefactor": 12.5}, {"step": "N2O* → NO* + N*", "rev-vdW-DF2": [-1.77, 0.32, 9.4, 10.0, 10.4], "r²SCAN+rVV10": [-1.06, 0.68, 5.6, 6.8, 7.7], "optB88-vdW": [-1.74, 0.32, 9.4, 10.0, 10.4], "RPBE": [-1.63, 0.38, 8.7, 9.4, 9.9], "bonds_at_the_saddle": "N–N 1.75 Å", "log10_prefactor": 12.8}, {"step": "N2O* → N2O(g)", "rev-vdW-DF2": [0.82, 0.82, 7.7, 9.2, 10.2], "r²SCAN+rVV10": [0.93, 0.93, 6.4, 8.2, 9.3], "optB88-vdW": [0.82, 0.82, 7.7, 9.2, 10.2], "RPBE": [-0.28, 0.0, 13.0, 13.1, 13.1], "log10_prefactor": 16.4}], "CH2CHCH2*": [{"step": "CH2CHCH2* → CH2CHCH* + H*", "rev-vdW-DF2": [0.0, 0.5, 9.0, 9.7, 10.2], "r²SCAN+rVV10": [0.09, 0.7, 6.8, 7.9, 8.7], "optB88-vdW": [0.04, 0.55, 8.4, 9.2, 9.8], "RPBE": [0.08, 0.61, 7.8, 8.7, 9.4], "bonds_at_the_saddle": "C–H 1.69 Å", "log10_prefactor": 14.1}, {"step": "CH2CHCH2* + O* → CH2CHCH* + OH*", "rev-vdW-DF2": [0.31, 1.13, 2.2, 4.1, 5.4], "r²SCAN+rVV10": [0.22, 1.03, 3.2, 4.9, 6.1], "optB88-vdW": [0.33, 1.19, 1.5, 3.5, 4.9], "RPBE": [0.32, 1.15, 1.9, 3.9, 5.2], "bonds_at_the_saddle": "C–H 1.46 Å, H–O 1.25 Å", "log10_prefactor": 14.0}], "CO*": [{"step": "CO* → CO(g)", "values": "as above"}, {"step": "CO* → C* + O*", "rev-vdW-DF2": [0.54, 2.28, -11.9, -7.7, -4.8], "r²SCAN+rVV10": [0.79, 2.39, -13.0, -8.7, -5.6], "optB88-vdW": [0.55, 2.31, -12.1, -7.9, -5.0], "RPBE": [0.97, 2.62, -15.5, -10.7, -7.3], "bonds_at_the_saddle": "C–O 1.80 Å", "log10_prefactor": 12.4}]}, "the_precursor_alone": {"about": "One dose and purge of the precursor on the clean face at 400 °C, in rev-vdW-DF2's simulation.", "gases_given_off_less_taken_up_per_nm2": {"CO(g)": 33, "H2(g)": 15, "Co(CH2CHCH2)(CO)3(g)": -11, "CH2CCH2(g)": 6.3, "C2H2(g)": 0.0054}, "left_on_each_nm2": {"C*": 14}, "one_of_its_routes": "Co(CH2CHCH2)(CO)3(g) → Co(s) + CH2CCH2(g) + 3 CO(g) + 1/2 H2(g)", "steps": [{"step": "Co(CH2CHCH2)(CO)3(g) → Co(CH2CHCH2)(CO)3*", "values": "as above"}, {"step": "Co(CH2CHCH2)(CO)3* → Co(CH2CCH2)(CO)3* + H*, with no saddle by assumption", "values": "as above"}, {"step": "Co(CH2CCH2)(CO)3* → Co(CH2CCH2)(CO)2* + CO*", "values": "as above"}, {"step": "Co(CH2CCH2)(CO)2* → Co(CH2CCH2)(CO)* + CO*", "values": "as above"}, {"step": "Co(CH2CCH2)(CO)* → Co(CH2CCH2)* + CO*", "values": "as above"}, {"step": "Co(CH2CCH2)* → Co* + CH2CCH2*", "values": "as above"}, {"step": "CH2CCH2* → CH2CCH2(g)", "values": "as above"}, {"step": "CO* → CO(g)", "times": "3", "values": "as above"}, {"step": "2 H* → H2*, with no saddle by assumption", "times": "1/2", "values": "as above"}, {"step": "H2* → H2(g)", "times": "1/2", "values": "as above"}, {"step": "Co* → Co(s)", "values": "as above"}]}, "by_thermodynamics": {"about": "Each reactant's most favourable overall reaction by itself or with the film, whatever its rate, among the calculated solids and this network's gases, by rev-vdW-DF2's free energy at 300 °C.", "Co(CH2CHCH2)(CO)3": {"reaction": "Co(CH2CHCH2)(CO)3(g) → Co(s) + 13/4 C(s) + 3/2 CO2(g) + 5/4 CH4(g)", "electronic energy, and free energy at 200, 300 and 400 °C with each gas at 1 bar, in eV": {"rev-vdW-DF2": [-2.87, -3.62, -3.77, -3.91], "r²SCAN+rVV10": [-3.17, -3.92, -4.06, -4.2], "optB88-vdW": [-2.8, -3.55, -3.69, -3.83], "RPBE": [-2.43, -3.18, -3.33, -3.47]}, "agreement": "The functionals agree on the sign at 300 °C, where they differ by up to 0.73 eV, or 20% of its mean size."}, "N2O": {"reaction": "3/4 Co(s) + N2O(g) → 1/4 Co3O4(s) + N2(g)", "electronic energy, and free energy at 200, 300 and 400 °C with each gas at 1 bar, in eV": {"rev-vdW-DF2": [-2.32, -2.25, -2.23, -2.21], "r²SCAN+rVV10": [-2.92, -2.85, -2.83, -2.81], "optB88-vdW": [-2.59, -2.52, -2.5, -2.48], "RPBE": [-1.91, -1.84, -1.82, -1.8]}, "agreement": "The functionals agree on the sign at 300 °C, where they differ by up to 1.01 eV, or 43% of its mean size."}}, "decomposition_in_the_gas": {"method": "Single points in Gaussian bases in our DFT code, on PBE0-D3(BJ) structures, for the single steps that a search with the learned potential OrbMol-v2 found likeliest. Saddles have transition-state theory's rates, and bonds that break without one a ceiling, from rejoining at every collision. The rates are for 10 Pa of the vapour in 100 Pa of N2, and are forward ones alone, so less is lost where the products rejoin. Surfaces, chains and routes of several steps aren't counted, and can be far faster. Against 5 measured rates of silanes' and aluminium alkyls' eliminations at high pressure, the rates were off by a mean factor of 18.1 in ωB97M-V, 19.8 in PBE0-D3(BJ) and 86.0 in r²SCAN-D4. As free-energy barriers, in ωB97M-V, 8 differences between them of over 0.2 eV (0.68 on average) were 29% off, and 100% had the right sign. So ωB97M-V missed our pass mark (tenfold, with differences under 50% off and 85% right in sign). No transition metal's rate was checked, nor the slowing at low pressure. These rates aren't in the simulation.", "Co(CH2CHCH2)(CO)3": {"fastest_at_400_°C": "Co(CH2CHCH2)(CO)3 → Co(CH2CHCH2)(CO)2 + CO", "log10 of a ceiling on the calculated channels' forward rate per second at 200, 300 and 400 °C": {"ωB97M-V": [5.6, 6.3, 6.6], "PBE0-D3(BJ)": [4.8, 5.8, 6.3], "r²SCAN-D4": [3.1, 4.9, 5.8], "ωB97M(2)": [0.8, 3.6, 5.1], "CCSD(T)": [4.6, 5.7, 6.3]}}, "N2O": {"fastest_at_400_°C": "N2O → N2 + O", "doubts": ["Some of these results are doubtful; see the notes after them."], "log10 of a ceiling on the calculated channels' forward rate per second at 200, 300 and 400 °C": {"ωB97M-V": [-8.2, -5.2, -3.2], "PBE0-D3(BJ)": [-12.3, -8.5, -5.9], "r²SCAN-D4": [-14.2, -10.2, -7.3], "ωB97M(2)": [-8.5, -5.5, -3.4], "CCSD(T)": [-7.4, -4.6, -2.6]}, "notes_on_the_results": {"doubts": ["The fastest channel, N2O → N2 + O, needs a change of spin, so its real rate may be lower by many powers of ten."]}}}}, "simulated_growth": {"about": "Simulated every 25 °C. Growth is the metal's atoms a nm² in the last cycle, and counts from 0.15. It's unlimited, as in chemical vapour deposition, if it's over 30 or if a dose of the precursor by itself still deposits over a quarter as much after 200 to 1,900 s of it, on the shared steps, which lack any traps or routes that this cycle's add. That deposit may then still be changing, by tenfold or more. What one reactant deposits otherwise is named at about that share, and etching is a net loss of the metal. Such rates assume an endless supply of gas. Self-limited growth needn't be saturated, since the cycle may clear the residues that stop a reactant by itself. A window is where growth is self-limited, the metal's share of the deposit is within 9 at.% of the film's, the precursor doesn't go on depositing with its residues, and no foreign solid is named. One is named only if it's favoured at the end of every dose (in unlimited growth, of the precursor's), among the elements and the incomplete set of compounds, nearly all binary, that were calculated. The face also has to hold over one atom a nm² of each of its foreign elements, even if only in whole ligands, so a solid may be favoured within a window too. Of several, the one that gains most for each of its atoms is named, though another may be more stable. Where the cycles swing, and no solid passes that test in all of them, one that passes it in over half of them is named. All four functionals put every checked deposition from a halide, a carbonyl or RuO4 too far uphill, by about half of its enthalpy's mean size, so a lack of growth, or etching, may be false even where they agree.", "doubt": "With no Hubbard U, rev-vdW-DF2 forms CoO from its elements with a static energy of -1.58 eV, 32% less in size than r²SCAN+rVV10's -2.33, so it may miss an oxide. The precursor's carbon has no sink in the model's main runs, so any that stays shuts the face, and limits the growth by assumption. A lack of deposition by the precursor alone, or a window's upper end, is therefore no sign that it's stable. In the other limit, if its carbon can also become graphite with no barrier, which may be too easy, the precursor alone first goes on depositing at 100 °C in rev-vdW-DF2. Only bare C atoms and chains become graphite, so any other fragments can jam the face, and delay that by over 100 K. At 175 °C in rev-vdW-DF2 the cycles don't settle, but swing, and their mean is given. Such swings need the model's uniform layer, and may not be real. Near or below the simulated amounts of C*, DFT's layers rebuild the face or react, so their saturation is unsure, and a real face may go on reacting. Whether rev-vdW-DF2 has a window rests on which adsorbates are assumed to crowd each other.", "rev-vdW-DF2": {"outcomes": {"50 to 175 °C": "no growth of Co, with solid C favoured", "200 to 250 °C": "self-limited growth, with solid C favoured", "275 to 650 °C": "self-limited growth"}, "°C": [100, 150, 200, 250, 300, 350, 400], "Co in a cycle": [0, 0, 0.33, 3.5, 6.5, 12, 11], "Co from the precursor alone, with no sink for its carbon": [0, 0, 0, 0, 0, 0, 0], "Co from the precursor alone, if its residues can form solids, and its carbon graphite, with no barrier": [0.38, 13, 200, 3300, 31000, 150000, 150000], "where_the_layer_swings_from_cycle_to_cycle_so_that_the_last_ones'_mean_is_given": "175 °C", "C left in broken ligands by its first dose": [7.3, 14, 14, 14, 14, 14, 14], "at_175_°C_where_the_cycles_give_no_growth": {"left_on_each_nm2": {"C*": 14, "O*": 9.8}}}, "r²SCAN+rVV10": {"outcomes": {"50 to 100 °C": "no growth of Co, with solid C favoured", "125 to 225 °C": "self-limited growth, with solid C favoured", "250 to 650 °C": "unlimited growth, with solid C favoured; the precursor by itself deposits more if its residues can form Co3C (which is unstable to its elements at 300 °C, and so stands for an impure film)"}, "°C": [100, 150, 200, 250, 300, 350, 400], "Co in a cycle": [0, 1.7, 3.9, 7.5, 17, 23, 27], "Co from the precursor alone, with no sink for its carbon": [0, 0.021, 0.24, 2.0, 8.5, 14, 17], "the same if its residues can form solids": [0, 0.022, 0.29, 2.8, 12, 23, 30], "Co from the precursor alone, if its residues can form solids, and its carbon graphite, with no barrier": [0, 0.32, 8.5, 110, 1400, 13000, 80000], "C left in broken ligands by its first dose": [6.7, 10, 9.7, 9.7, 10, 10, 10], "at_100_°C_where_the_cycles_give_no_growth": {"left_on_each_nm2": {"O*": 7.4, "CHCHO*": 5.4, "CoO(CH2CHCH2)*": 0.081}, "most_limiting_step": "CHCHO* → HCO* + CH*, in the dose and purge of N2O. Its barrier on the bare face is 1.06 eV. Made ten times faster both ways, it raises the growth a few cycles later from 4.9e-05 to 0.13, the most of 2 tried that pile up no residue. Over the last 20 of 200 more cycles the mean growth is 0.13 with that haste, and 4.9e-05 without."}}, "optB88-vdW": {"outcomes": {"50 to 175 °C": "no growth of Co, with solid C favoured", "200 to 250 °C": "self-limited growth, with solid C favoured", "275 to 650 °C": "self-limited growth"}, "°C": [100, 150, 200, 250, 300, 350, 400], "Co in a cycle": [0, 0, 0.42, 4.0, 5.9, 6.6, 7.0], "Co from the precursor alone, with no sink for its carbon": [0, 0, 0, 0, 0, 0, 0], "Co from the precursor alone, if its residues can form solids, and its carbon graphite, with no barrier": [0.075, 11, 78, 1800, 26000, 160000, 150000], "C left in broken ligands by its first dose": [8.7, 15, 14, 14, 14, 14, 14], "at_175_°C_where_the_cycles_give_no_growth": {"left_on_each_nm2": {"C*": 14, "O*": 9.7}, "most_limiting_step": "C* + O* → CO*, in the dose and purge of N2O. Its barrier on the bare face is 1.76 eV. Made ten times faster both ways, it raises the growth a few cycles later from 0.14 to 0.46, the most of 30 tried that pile up no residue. Over the last 20 of 200 more cycles the mean growth is 0.45 with that haste, and 0.14 without."}}, "RPBE": {"outcomes": {"50 to 325 °C": "no growth of Co, with solid C favoured", "350 to 400 °C": "self-limited growth, with solid C favoured", "425 to 650 °C": "self-limited growth"}, "°C": [100, 150, 200, 250, 300, 350, 400], "Co in a cycle": [0.0054, 0.0064, 0.0083, 0.028, 0.071, 0.28, 0.87], "Co from the precursor alone, with no sink for its carbon": [0.0054, 0.0064, 0.0079, 0.011, 0.014, 0.019, 0.027], "Co from the precursor alone, if its residues can form solids, and its carbon graphite, with no barrier": [0.0078, 0.72, 5.1, 5.6, 4.4, 3.6, 3.1], "C left in broken ligands by its first dose": [3.1, 3.5, 3.3, 3.3, 3.3, 3.2, 3.1], "at_325_°C_where_the_cycles_give_no_growth": {"left_on_each_nm2": {"O*": 4.6, "C2*": 1.5, "C*": 1.3}, "most_limiting_step": "Co(CH2CHCH2)(CO)3* → Co(CO)3* + CH2CHCH2*, in the dose and purge of Co(CH2CHCH2)(CO)3. Its barrier on the bare face is 0.20 eV. Made ten times faster both ways, it raises the growth a few cycles later from 0.14 to 0.32, the most of 24 tried that pile up no residue. Over the last 20 of 200 more cycles the mean growth is 0.3 with that haste, and 0.14 without."}}, "rev-vdW-DF2, if every adsorbate crowds every other": {"50 to 225 °C": "no growth of Co, with solid C favoured", "250 to 300 °C": "self-limited growth, with solid C favoured", "325 to 450 °C": "no growth of Co, with solid Co3O4 favoured", "475 to 625 °C": "no growth of Co, with solid Co3O4 favoured; the precursor by itself deposits more if its residues can form Co3C (which is unstable to its elements at 300 °C, and so stands for an impure film)", "650 °C": "self-limited growth"}}, "one_simulated_cycle": {"about": "Cycle 4 of rev-vdW-DF2's simulation at 350 °C, on each nm². Only the largest amounts are given.", "doses": [{"dose": "Co(CH2CHCH2)(CO)3", "gases_given_off_less_taken_up": {"CO(g)": 29, "H2(g)": 15, "Co(CH2CHCH2)(CO)3(g)": -12, "CH2CCH2(g)": 6.7, "CO2(g)": 6.1, "HCN(g)": 0.31, "H2O(g)": 0.045}, "left_after_its_purge": {"C*": 14, "O*": 4.5, "C2*": 0.084}}, {"dose": "N2O", "gases_given_off_less_taken_up": {"N2O(g)": -34, "N2(g)": 34, "CO2(g)": 13, "CO(g)": 0.25, "NO(g)": 0.014}, "left_after_its_purge": {"O*": 11, "CN*": 0.31}}]}, "simulated_window_up_to_400_°C": {"rev-vdW-DF2": "275 to 400 °C", "r²SCAN+rVV10": "none", "optB88-vdW": "275 to 400 °C", "RPBE": "none", "agreement": "The functionals disagree on whether there is one.", "rev-vdW-DF2, if every adsorbate crowds every other": "none", "what the precursor's own deposition leaves of each window if its carbon can also become graphite with no barrier": {"rev-vdW-DF2": "none", "optB88-vdW": "none"}, "caveat": "Within rev-vdW-DF2's window, a long dose of the precursor by itself favours solid C. It might go on decomposing on that solid, which the model can't show, so a real window may end far lower.", "solids_within_a_cycle": "At 350 °C rev-vdW-DF2 favours solid C after Co(CH2CHCH2)(CO)3, by 1.06 eV an atom; and Co3O4 after N2O, by 0.19 eV an atom. The model keeps such atoms on top, for another dose to remove, so a real film may be less pure, or that solid.", "self-limited growth, without the window's other conditions": {"rev-vdW-DF2": "200 to 400 °C", "r²SCAN+rVV10": "125 to 225 °C", "optB88-vdW": "200 to 400 °C", "RPBE": "350 to 400 °C"}}}